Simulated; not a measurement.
{"formula": "CrNbO4", "space_group": "C2/m", "property": "phonon spectrum", "method": {"name": "harmonic phonons by finite displacements in r²SCAN+U", "program": "The DFT code for the forces and phonopy 4.13 for the interpolation, with our own scripts for the force constants and sums", "known_error": "In our tests of r²SCAN on magnetic insulators, mostly with a U, the highest optical frequency at Γ, without any longitudinal shift, was typically 1% from the measured one and at worst 35% (17 crystals), and the entropy, which lacks the spins' part, up to 22% too low (4)."}, "notes": ["The force constants are from frozen waves at 6 distinct wavevectors, on a superlattice that is at least 7 Å across.", "The LO–TO splitting is from Born charges and ε∞ found by perturbation theory with PBEsol+U, on the crystal as relaxed in PBEsol+U, with a U of 2.8 eV on Cr, so the longitudinal modes and the highest frequency are less sure than the rest.", "The optical frequencies at Γ are without the shift of the longitudinal modes.", "On a superlattice under 10 Å across the displacements may be off by 5% or more, since it has few of the long waves on which they rest.", "The sums over the modes are given whether or not the crystal survives to each temperature, and leave out anharmonicity, thermal expansion and the spins' part.", "An instability between the calculated wavevectors could be missed, as could a weak one to a uniform strain.", "The Debye temperature is that of a Debye spectrum with the same mean frequency, and can lie far from the usual one, which rests on the sound waves.", "The dispersion's lines are in the reciprocal axes of the conventional cell, and run from Γ up to the wave that doubles the primitive cell. A point with * is interpolated, which is least sure for the lowest branches, and can make a real mode imaginary. At ζ = 0 the longitudinal modes have their shift for that direction. On a superlattice under 10 Å across, a low mode with * can be off by half or more, as one was in our test of HfVGe.", "Wavevectors q are in the reciprocal axes of the conventional cell.", "The remaining notes are on the crystal's structure and ground state.", "In our tests on oxides, the gap in r²SCAN with a U missed measured ones by 0.5 eV on average, and was about as often too wide as too narrow.", "r²SCAN+U can choose the wrong magnetic order, or give one to a crystal that really has none."], "structure": {"cell": {"a": 12.337, "b": 3.871, "c": 6.605, "beta": 107.78}, "sites": [["Cr", "4i", 0.204, 0, 0.32], ["Nb", "4i", 0.1044, 0, 0.7305], ["O", "4i", 0.0545, 0, 0.3624], ["O", "4i", 0.1423, 0, 0.0143], ["O", "4i", 0.2606, 0, 0.643], ["O", "4i", 0.3631, 0, 0.3008]], "relaxed_in": "r²SCAN+U (U = 1 eV on Cr)", "starting_structure": "a calculated one from the Open Quantum Materials Database"}, "values": {"has_imaginary_modes": false, "highest_frequency_cm-1": 985, "optical_frequencies_at_gamma_cm-1": [109, 162, 171, 177, 212, 217, 246, 268, 272, 293, 294, 299, 307, 316, 334, 368, 378, 403, 426, 445, 459, 483, 492, 498, 498, 505, 514, 608, 634, 768, 772, 893, 895], "highest_longitudinal_frequency_at_gamma_cm-1": 979, "frequencies_at_zone_boundary_cm-1": {"q = (0, 0, 1/2)": [62, 68, 102, 138, 164, 178, 185, 189, 225, 232, 240, 266, 269, 290, 302, 321, 333, 342, 349, 390, 410, 437, 467, 474, 481, 487, 498, 506, 511, 559, 606, 633, 755, 789, 897, 985], "q = (1, 0, 0)": [67, 98, 103, 132, 166, 187, 192, 235, 243, 249, 256, 274, 275, 289, 290, 302, 303, 316, 326, 369, 389, 447, 457, 465, 479, 491, 496, 516, 523, 597, 607, 635, 766, 882, 891, 913], "q = (1, 0, 1/2)": [91, 94, 139, 140, 173, 173, 174, 220, 227, 239, 243, 264, 271, 284, 309, 315, 319, 326, 338, 346, 411, 432, 464, 479, 490, 493, 498, 513, 538, 566, 606, 634, 741, 821, 908, 956], "q = (1/2, 1/2, 0)": [116, 140, 164, 172, 175, 204, 212, 222, 233, 259, 298, 304, 312, 319, 336, 358, 372, 375, 380, 385, 408, 418, 429, 443, 445, 451, 465, 476, 650, 657, 672, 745, 767, 807, 896, 906], "q = (1/2, 1/2, 1/2)": [141, 149, 158, 171, 186, 191, 198, 232, 239, 280, 287, 292, 319, 323, 345, 348, 364, 366, 392, 398, 404, 418, 426, 431, 453, 457, 465, 467, 645, 661, 695, 700, 762, 805, 915, 920]}, "dispersion_cm-1": {"(ζ, 0, 0)": {"ζ = 0": [0, 0, 0, 109, 162, 171, 177, 212, 217, 251, 268, 272, 293, 294, 299, 307, 321, 348, 368, 380, 403, 426, 454, 459, 483, 492, 498, 502, 514, 576, 608, 634, 768, 885, 893, 896], "ζ = 1/2*": [43, 58, 107, 109, 158, 171, 201, 215, 221, 254, 267, 270, 284, 286, 302, 302, 312, 335, 346, 380, 388, 438, 454, 465, 481, 492, 499, 509, 515, 588, 607, 634, 767, 885, 889, 907], "ζ = 1": [67, 98, 103, 132, 166, 187, 192, 235, 243, 249, 256, 274, 275, 289, 290, 302, 303, 316, 326, 369, 389, 447, 457, 465, 479, 491, 496, 516, 523, 597, 607, 635, 766, 882, 891, 913]}, "(0, ζ, 0)": {"ζ = 0": [0, 0, 0, 109, 162, 171, 203, 212, 217, 246, 268, 272, 293, 299, 307, 309, 316, 334, 368, 378, 403, 426, 445, 459, 483, 498, 498, 505, 514, 601, 634, 761, 768, 772, 893, 895], "ζ = 1/2*": [126, 139, 166, 169, 176, 189, 209, 225, 246, 259, 286, 299, 312, 333, 339, 363, 367, 373, 380, 384, 408, 418, 428, 442, 450, 452, 456, 482, 651, 658, 670, 744, 768, 806, 897, 905], "ζ = 1": [67, 98, 103, 132, 166, 187, 192, 235, 243, 249, 256, 274, 275, 289, 290, 302, 303, 316, 326, 369, 389, 447, 457, 465, 479, 491, 496, 516, 523, 597, 607, 635, 766, 882, 891, 913]}, "(0, 0, ζ)": {"ζ = 0": [0, 0, 0, 109, 162, 171, 177, 212, 217, 248, 268, 272, 294, 297, 299, 307, 318, 345, 368, 385, 403, 426, 459, 477, 483, 492, 498, 505, 514, 552, 608, 634, 768, 797, 893, 979], "ζ = 1/4*": [41, 43, 106, 114, 154, 172, 177, 194, 219, 246, 255, 271, 286, 291, 310, 314, 319, 342, 366, 374, 415, 431, 462, 479, 481, 490, 495, 505, 513, 556, 607, 634, 763, 792, 896, 982], "ζ = 1/2": [62, 68, 102, 138, 164, 178, 185, 189, 225, 232, 240, 266, 269, 290, 302, 321, 333, 342, 349, 390, 410, 437, 467, 474, 481, 487, 498, 506, 511, 559, 606, 633, 755, 789, 897, 985]}}, "density_of_states": {"bin_width_cm-1": 50, "percent_of_modes": [0, 2, 5, 11, 8, 10, 11, 10, 9, 10, 2, 2, 4, 3, 2, 3, 2, 2, 3, 1]}, "mean_frequency_cm-1": 406, "mean_frequency_by_element_cm-1": {"Cr": 323, "Nb": 270, "O": 461}, "debye_temperature_of_the_mean_frequency_K": 779, "widest_gap_cm-1": 0, "zero_point_energy_meV_per_atom": 75.5, "vibrational_free_energy_meV_per_atom": {"50 K": 75, "100 K": 75, "200 K": 68, "298 K": 55, "600 K": -19, "1000 K": -173}, "vibrational_entropy_J_per_K_mol_atoms": {"50 K": 0.5, "100 K": 2.9, "200 K": 9.6, "298 K": 16.0, "600 K": 30.5, "1000 K": 42.5}, "isochoric_heat_capacity_J_per_K_mol_atoms": {"50 K": 1.5, "100 K": 6.0, "200 K": 13.8, "298 K": 18.1, "600 K": 22.7, "1000 K": 24.1}, "isochoric_specific_heat_at_298_K_J_per_g_K": 0.519, "mean_on_site_force_constant_N_per_m": {"Cr": 365, "Nb": 567, "O": 247}, "rms_displacement_along_one_axis_at_298_K_Å": {"Cr": 0.058, "Nb": 0.056, "O": 0.079}, "rms_displacement_along_one_axis_at_0_K_Å": {"Cr": 0.035, "Nb": 0.031, "O": 0.055}, "rms_displacement_by_axis_at_298_K_Å": {"Cr": {"a": 0.059, "b": 0.056, "c": 0.057}, "Nb": {"a": 0.057, "b": 0.057, "c": 0.056}, "O": {"a": 0.079, "b": 0.081, "c": 0.076}}}, "ground_state": {"method": "r²SCAN+U", "program": "dft", "energy_above_hull_meV_per_atom": 0, "magnetic_order": "antiferromagnetic"}, "notes_on_the_results": {"notes": ["The zone's boundary is listed only where a wave doubles the cell. The softest mode there has 58% of its kinetic energy on Nb, 23% on O and 18% on Cr, and moves the atoms mostly along b.", "The spectrum has no gap wider than 6 cm⁻¹.", "The forces are those of its calculated antiferromagnetic order at 0 K."]}, "run_times": {"this_property": ["r²SCAN+U single point, 97 runs (spin-polarised): from 25 s (24 atoms, 84 k-points) to 86 s (48 atoms, 42 k-points) on 16 vCPUs (AMD EPYC), summing to 77 min.", "PBEsol+U single point (24 atoms, 36 k-points, spin-polarised): 14 s on 4 vCPUs (AMD EPYC).", "PBEsol+U single point (24 atoms, 144 k-points, spin-polarised): 13 s on 16 vCPUs (AMD EPYC).", "PBEsol+U relaxation (24 atoms, 36 k-points, spin-polarised, 5 steps): 14 s on 16 vCPUs (AMD EPYC).", "PBEsol+U single point with band energies, 2 runs (24 atoms, 144 k-points, spin-polarised): 20 s (bands at 21 k-points) and 28 s (bands at 98 k-points) on 16 vCPUs (AMD EPYC).", "PBEsol+U DFPT permittivity and Born charges with their ground state (24 atoms, 80 k-points, further k-points of its own for the field's response, spin-polarised): 86 s on 16 vCPUs (AMD EPYC).", "phonopy, phonon spectrum and thermal properties from given force constants (12 atoms): 7 s on 4 vCPUs (AMD EPYC).", "phonopy, phonon density of states from given force constants (12 atoms): 4 s on 4 vCPUs (AMD EPYC).", "phonopy, phonon dispersion from given force constants (12 atoms): 2 s on 4 vCPUs (AMD EPYC).", "Together these used 21 vCPU-hours."]}}